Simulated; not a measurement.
{"formula": "HfAu5", "space_group": "C2/m", "property": "electric field gradients and quadrupole couplings", "method": {"name": "r²SCAN", "program": "dft", "known_error": "These runs use's own PAW data, which differ from the ground state's."}, "notes": ["The gradients are for atoms at rest. Vzz is the tensor's principal value of largest size. A coupling is the size of eQVzz/h, for the isotope's tabulated quadrupole moment Q (Stone, IAEA, INDC(NDS)-0833, 2021). A site's number counts its element's sites in the structure's order.", "Spin–orbit coupling is left out, which can move the gradients at and beside Hf and Au. In our tests it moved some heavy elements' by next to nothing, and Bi's in Bi₂Se₃ by over half."], "caution": "Some of these results are doubtful; see the notes after them.", "structure": {"cell": {"a": 9.264, "b": 3.925, "c": 6.234, "beta": 107.13}, "sites": [["Hf", "2a", 0, 0, 0], ["Au", "2c", 0, 0, 0.5], ["Au", "4i", 0.3296, 0, 0.1627], ["Au", "4i", 0.3438, 0, 0.6743]], "relaxed_in": "r²SCAN", "starting_structure": "a calculated one from the Alexandria database"}, "values": {"sites": {"Hf": {"Vzz_1e21_V_per_m2": 8.7, "asymmetry": 0.51, "isotope": "177Hf", "quadrupole_coupling_size_MHz": 709, "highest_NQR_line_MHz": 148}, "Au1": {"Vzz_1e21_V_per_m2": 4.81, "asymmetry": 0.86, "Vzz_axis": "at 90° to its shortest bond (to Au)", "isotope": "197Au", "quadrupole_coupling_size_MHz": 63.6, "highest_NQR_line_MHz": 35.5}, "Au2": {"Vzz_1e21_V_per_m2": -5.6, "asymmetry": 0.93, "Vzz_axis": "at 76° to its shortest bond (to Hf)", "isotope": "197Au", "quadrupole_coupling_size_MHz": 74.0, "highest_NQR_line_MHz": 42.0}, "Au3": {"Vzz_1e21_V_per_m2": -6.91, "asymmetry": 0.27, "Vzz_axis": "along a", "isotope": "197Au", "quadrupole_coupling_size_MHz": 91.4, "highest_NQR_line_MHz": 46.3}}}, "ground_state": {"method": "r²SCAN", "program": "dft", "energy_above_hull_meV_per_atom": 64, "magnetic_order": "none"}, "notes_on_the_results": {"notes": ["By Löwdin's projections in the DFT code, Au1's d orbitals hold 9.73 electrons, and dxy + dx²−y² − (dxz + dyz)/2 − dz² is −0.01, with z along the axis of Vzz; Au2's d orbitals hold 9.63 electrons, and dxy + dx²−y² − (dxz + dyz)/2 − dz² is −0.01, with z along the axis of Vzz; Au3's d orbitals hold 9.67 electrons, and dxy + dx²−y² − (dxz + dyz)/2 − dz² is −0.04, with z along the axis of Vzz. These counts move charge from anions to cations, so they compare only between sites with like neighbours, and to about 0.03 electron. A positive imbalance makes Vzz more positive, but uneven p orbitals, which aren't counted, often outweigh it.", "The gradient at Au1, Au2 and Au3 is less sure than the known error says. Those of linear gold(I) were 11 to 38% too small, and those of square-planar gold(III) up to 1.9 mm/s off, most of all where the measured one is near zero.", "At Hf, a coarser mesh of k-points may change the gradient by up to a quarter, or by 0.04 × 10²¹ V/m² where it is small.", "Where the asymmetry is near 1, Vzz's sign and axis say little."]}, "run_times": {"this_property": ["r²SCAN single point with electric field gradients (6 atoms, 4,032 k-points): 85 s on 16 vCPUs (Intel Xeon).", "r²SCAN single point with electric field gradients on a coarser k-mesh as a check (6 atoms, 1,920 k-points): 91 s on 4 vCPUs (Intel Xeon).", "r²SCAN single point (6 atoms, 972 k-points): 16 s on 16 vCPUs (AMD EPYC).", "Together these used 33 vCPU-minutes."]}}